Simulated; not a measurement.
{"formula": "C4H4ClCuN2S", "space_group": "P-1", "property": "relaxed structure and formation energy", "method": {"name": "r²SCAN+rVV10", "program": "dft", "known_error": "On molecular and organic crystals with hydrogen in our tests, none with a Hubbard U, it put 14 formation energies 0.1 eV per atom below their measured enthalpies, and made volumes 5% too small, on average. Its competing phases and elements may have used any of our builds. Put on one zero, their energies agreed within 0.13 meV per atom in nine of ten, but about one magnetic run in fifty ended in another state."}, "notes": ["The hull is built from a list of measured and predicted phases of these elements, in the same method. Most of those were relaxed by a learned potential and then loosely by DFT, which in a few left the potential's cell as it was.", "In our tests the cohesive energies of 22 transition metals missed by 0.4 eV per atom on average, and a compound carries its elements' errors in proportion.", "The formation energy leaves out zero-point energy, which matters with so much hydrogen, and in our tests those of compounds rich in N–H bonds lay 0.06 to 0.19 eV per atom below their measured enthalpies.", "An organic compound can lie far above the hull and still keep, since its bonds change only over high barriers.", "The groups are judged by their atoms' distances, and leave out bonds to metals.", "A label such as Cu1 counts that element's sites, in the structure's order.", "The formation energy is relative to fcc Cu, graphite, N₂ molecules, H₂ molecules, orthorhombic S₈ and Cl₂ molecules.", "Our list of phases has no other structure of this formula, so none was compared.", "r²SCAN binds monovalent Cu in halides too weakly against divalent Cu and the metal, by 0.3 to 0.5 eV for each Cu atom in our tests against measurement. So it makes the real CuCl, CuBr and CuI unstable, and halides with less Cu too stable.", "r²SCAN+rVV10 puts Cu's and Ag's filled d levels too high, so such a compound's gap is typically 0.6 to 1.1 eV too narrow, and can close."], "values": {"formation_energy_eV_per_atom": -0.135, "energy_above_hull_meV_per_atom": 239, "cohesive_energy_eV_per_atom": 4.62, "band_gap_eV": 1.15, "gap_is_direct": true, "least_direct_gap_eV": 1.15, "density_g_per_cm3": 2.3, "volume_Å3_per_atom": 11.7, "magnetic_order": "none", "covalent_groups_of_non_metals_per_formula_unit": {"C4H4N2S": 1}, "dimensions_of_bonding": 1, "is_polar": false, "nearest_neighbours_Å": {"N–H": 1.04, "C–H": 1.08, "C–N": 1.34, "C–S": 1.7, "Cu–N": 1.97, "H–Cl": 2.05}, "neighbours": {"Cu1": "1 N at 1.97 Å, 1 S at 2.16 Å, 2 Cl at 2.29 and 3.01 Å and 1 Cu at 2.93 Å [CuNSCl₂, with angles of 81 to 138°]", "Cu2": "1 N at 2.06 Å, 2 S at 2.22 and 2.34 Å, 1 Cl at 2.34 Å and 1 Cu at 2.93 Å [CuNS₂Cl tetrahedron, angles 96 to 122°]", "C1 and C5": "2 N at 1.35 to 1.36 Å (118 to 119° apart) and 1 S at 1.70 to 1.72 Å", "C2, C4, C7 and C8": "1 H at 1.08 to 1.09 Å, 1 N at 1.34 Å and 1 C at 1.37 to 1.39 Å (N–C–C 119 to 123°)", "C3 and C6": "1 H at 1.08 Å and 2 C at 1.37 to 1.39 Å (C–C–C 117°)", "N1 and N3": "2 C at 1.34 to 1.36 Å (118 to 119° apart) and 1 Cu at 1.97 to 2.06 Å", "N2 and N4": "1 H at 1.04 Å and 2 C at 1.34 to 1.36 Å (C–N–C 123°)", "H1, H3, H4, H6, H7 and H8": "1 C at 1.08 to 1.09 Å", "H2 and H5": "1 N at 1.04 Å, facing 1 Cl at 2.05 to 2.07 Å (N–H···Cl 163 to 167°)", "S1": "1 C at 1.70 Å and 1 Cu at 2.22 Å (C–S–Cu 110°)", "S2": "1 C at 1.72 Å and 2 Cu at 2.16 and 2.34 Å", "Cl1": "1 H at 2.05 Å (bonded to another atom) and 1 Cu at 2.29 Å", "Cl2": "1 H at 2.07 Å (bonded to another atom) and 2 Cu at 2.34 and 3.01 Å (Cu–Cl–Cu 65°)"}, "shortest_distances_of_other_pairs_Å": {"Cu–C": 2.82}, "lowest_mixture_of_other_formulas": [{"formula": "NH4Cl", "space_group": "P-43m", "share_of_atoms": 0.462, "formation_energy_eV_per_atom": -0.706, "structure_is_from": "the Materials Project"}, {"formula": "C", "share_of_atoms": 0.308}, {"formula": "CuS", "space_group": "R-3m", "share_of_atoms": 0.154, "formation_energy_eV_per_atom": -0.291, "structure_is_from": "our own calculations"}, {"formula": "N2", "space_group": "P4_2/mnm", "share_of_atoms": 0.077, "formation_energy_eV_per_atom": -0.047, "structure_is_from": "the Materials Project"}], "energy_above_that_mixture_meV_per_atom": 239}, "structure": {"cell": {"a": 7.234, "b": 7.334, "c": 12.867, "alpha": 84.63, "beta": 83.88, "gamma": 63.87}, "sites": [["Cu", "2i", 0.0514, 0.1835, 0.2546], ["Cu", "2i", 0.1659, 0.0036, 0.8425], ["C", "2i", 0.1046, 0.3911, 0.6842], ["C", "2i", 0.1567, 0.6198, 0.561], ["C", "2i", 0.2634, 0.4708, 0.4896], ["C", "2i", 0.2877, 0.2776, 0.5199], ["C", "2i", 0.2912, 0.9158, 0.0615], ["C", "2i", 0.3315, 0.4025, 0.9804], ["C", "2i", 0.4165, 0.3726, 0.8793], ["C", "2i", 0.4495, 0.2735, 0.0586], ["N", "2i", 0.0796, 0.5832, 0.6557], ["N", "2i", 0.2073, 0.2436, 0.6144], ["N", "2i", 0.3636, 0.8795, 0.9606], ["N", "2i", 0.3985, 0.7848, 0.1389], ["H", "2i", 0.1306, 0.7758, 0.5418], ["H", "2i", 0.2368, 0.0955, 0.6397], ["H", "2i", 0.18, 0.5225, 0.9989], ["H", "2i", 0.3243, 0.5053, 0.414], ["H", "2i", 0.3385, 0.8166, 0.2159], ["H", "2i", 0.3635, 0.1492, 0.4706], ["H", "2i", 0.347, 0.4702, 0.8121], ["H", "2i", 0.3956, 0.2945, 0.1407], ["S", "2i", 0.0136, 0.3363, 0.8041], ["S", "2i", 0.0678, 0.1279, 0.0912], ["Cl", "2i", 0.2523, 0.9214, 0.3641], ["Cl", "2i", 0.3723, 0.8024, 0.7062]], "relaxed_in": "r²SCAN+rVV10", "before_relaxation": {"source": "a measured one from the Crystallography Open Database", "space_group": "P-1", "cell": {"a": 7.476, "b": 7.513, "c": 12.998, "alpha": 83.09, "beta": 81.89, "gamma": 62.89}, "sites": [["Cu", "2i", 0.0422, 0.1858, 0.2565], ["Cu", "2i", 0.1636, 0.0105, 0.8428], ["C", "2i", 0.1074, 0.392, 0.6839], ["C", "2i", 0.1629, 0.6108, 0.5581], ["C", "2i", 0.2639, 0.4643, 0.488], ["C", "2i", 0.284, 0.279, 0.5197], ["C", "2i", 0.2882, 0.9231, 0.0621], ["C", "2i", 0.3441, 0.3953, 0.9787], ["C", "2i", 0.4254, 0.3598, 0.8791], ["C", "2i", 0.4588, 0.2717, 0.0567], ["N", "2i", 0.0867, 0.5787, 0.6534], ["N", "2i", 0.2063, 0.2464, 0.6154], ["N", "2i", 0.3595, 0.8822, 0.962], ["N", "2i", 0.3935, 0.7983, 0.1394], ["H", "2i", 0.15, 0.742, 0.543], ["H", "2i", 0.226, 0.136, 0.634], ["H", "2i", 0.227, 0.491, 0.99], ["H", "2i", 0.315, 0.498, 0.429], ["H", "2i", 0.343, 0.831, 0.204], ["H", "2i", 0.346, 0.172, 0.483], ["H", "2i", 0.371, 0.426, 0.824], ["H", "2i", 0.415, 0.289, 0.13], ["S", "2i", 0.0153, 0.3424, 0.8049], ["S", "2i", 0.0666, 0.1319, 0.0903], ["Cl", "2i", 0.2515, 0.9245, 0.3632], ["Cl", "2i", 0.3589, 0.8051, 0.7066]]}}, "measured": ["Measured at an unlisted temperature: a = 7.476 Å, b = 7.513 Å, c = 12.998 Å, α = 83.09°, β = 81.89° and γ = 62.89° (Inorganic Chemistry, 2005; COD 4308929). The relaxed volume is 5.2% smaller. In the measured cell, the relaxed fractional coordinates put every atom but H within 0.10 Å of its measured place, and every H within 0.34 Å. A measured place of H is often rough, above all where it was found with X-rays, which hardly see H and put it too near the atom that it is bonded to."], "notes_on_the_results": {"notes": ["DFT reaches this structure both by itself and after a learned potential has taken the relaxation's first steps. No distortion of lower symmetry was looked for, except any that an order of spins or orbitals brings, so the crystal may be unstable against one.", "Its volume ends 5% smaller than in the measured structure from which it began. The calculation leaves out thermal and zero-point expansion.", "Through its 1 N, 1 S and 2 Cl, Cu1 shares an edge with 1 Cu. Through its 1 N, 2 S and 1 Cl, Cu2 shares an edge with 1 Cu. That count leaves out C.", "The strongest bonds, judged by their lengths, form chains, and the shortest contact between those is H–H at 2.34 Å. Between atoms other than H it is C–C at 3.23 Å.", "The CuS in the mixture lies 8 meV per atom below a measured form, which is in space group P6_3/mmc (COD 9009723).", "No moments survive from a start with parallel spins.", "The band gap is direct, at Γ. The conduction bands are as low at a point near k = (0.1, 0.18, 0.22), to within 0.01 eV. Here k is in the reciprocal axes of the conventional cell."]}, "run_times": {"relaxation_and_ground_state": ["The learned potential PET-MAD, first guess at the structure, which DFT may not use (52 atoms): 31 s on 4 vCPUs (AMD EPYC).", "r²SCAN+rVV10 single point, 2 runs (52 atoms, 18 k-points, spin-polarised): 18 to 19 s each on 16 vCPUs (AMD EPYC).", "r²SCAN+rVV10 relaxation, 5 runs (52 atoms): from 18 s (32 k-points, 2 steps) to 65 s (32 k-points, 12 steps) on 16 vCPUs (AMD EPYC), summing to 2.6 min.", "r²SCAN+rVV10 single point with band energies, 3 runs (52 atoms, 18 k-points): from 12 s (bands at 15 k-points) to 33 s (bands at 89 k-points) on 16 vCPUs (AMD EPYC), summing to 72 s.", "Together these used 73 vCPU-minutes."]}}